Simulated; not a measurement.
{"formula": "Ti3Fe2", "space_group": "P4/mmm", "property": "plasma frequency and Fermi velocity", "method": {"name": "r²SCAN", "program": "The DFT code and BoltzTraP2 26.3.1", "known_error": "In our tests on 28 metals, its plasma frequencies missed the measured ones by 13% in the median and were mostly too high, most of all in the magnets Fe and FeSn, at 1.7 and 2.6 times the measured."}, "notes": ["BoltzTraP2 interpolated the bands from 952 irreducible k-points. The sums over the Fermi surface are at 300 K, without spin–orbit coupling. The plasma frequency is Drude's, unscreened. All electrons are taken to have one mean free path λ, which isn't calculated. Correlations that make electrons heavier are left out.", "The remaining notes are on the crystal's structure and ground state.", "r²SCAN puts the magnetic metals Cr, Fe and Co too low in energy beside many of their compounds, so one that has been made can seem unstable, most of all where that element is among its competing phases."], "structure": {"cell": {"a": 2.947, "c": 15.582}, "sites": [["Ti", "1a", 0, 0, 0], ["Ti", "1d", 0.5, 0.5, 0.5], ["Ti", "2g", 0, 0, 0.1885], ["Ti", "2g", 0, 0, 0.3766], ["Fe", "2h", 0.5, 0.5, 0.0941], ["Fe", "2h", 0.5, 0.5, 0.2825]], "relaxed_in": "r²SCAN", "starting_structure": "a calculated one from the Alexandria database"}, "values": {"plasma_frequency_eV": 3.14, "rms_fermi_velocity_1e5_m_per_s": 3.04, "resistivity_times_mean_free_path_1e-16_ohm_m2": 17.7, "lowest_plasma_frequency_eV": 2.26, "highest_plasma_frequency_eV": 3.49, "resistivity_times_mean_free_path_along_best_axis_1e-16_ohm_m2": 14.3, "resistivity_times_mean_free_path_along_worst_axis_1e-16_ohm_m2": 33.5}, "ground_state": {"method": "r²SCAN", "program": "dft", "energy_above_hull_meV_per_atom": 26, "magnetic_order": "none"}, "notes_on_the_results": {"notes": ["The plasma frequency is 3.49 eV in the ab plane and 2.26 along c, with a root mean square of 3.14. On their own k-mesh, these sums have 0.55 states per eV and atom at the Fermi level.", "The resistivity times λ is 14.3 × 10⁻¹⁶ Ω m² in the ab plane and 33.5 along c, with a harmonic mean of 17.7."]}, "run_times": {"this_property": ["r²SCAN single point with band energies (10 atoms, 507 k-points, bands at 70 k-points): 23 s on 4 vCPUs (AMD EPYC).", "r²SCAN single point with band energies, 6 runs (10 atoms, 507 k-points): from 10 s (bands at 156 k-points) to 27 s (bands at 952 k-points) on 16 vCPUs (AMD EPYC), summing to 96 s.", "BoltzTraP2, band interpolation and Boltzmann transport, 4 runs (10 atoms, 9 bands): from 4 s (70 irreducible k-points) to 12 s (952 irreducible k-points) on 4 vCPUs (AMD EPYC), summing to 25 s.", "Together these used 29 vCPU-minutes."]}}